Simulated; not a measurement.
{"formula": "Nb2B3", "space_group": "Cmcm", "property": "electron–phonon coupling and superconductivity", "method": {"name": "Harmonic phonons and their coupling to the electrons by linear response in r²SCAN, without spin–orbit coupling, and then the isotropic Eliashberg equations, with an assumed μ* of 0.13, the conventional value (arXiv:cond-mat/9604124), which we take at the phonons' root mean square energy", "program": "dft", "known_error": "In our tests on 39 superconductors it gave 0.3 to 5.5 times the measured transition temperature, and typically 1.3 times, on 20 its λ was typically 1.5 times the value inferred from experiment, and a few metals that hardly superconduct, or don't, got transitions of up to 12 K."}, "notes": ["The mesh of phonons stands for a supercell 13 Å wide. The electrons' smearing of 0.4 eV, with which the phonons were calculated, can hide a weak charge-density wave. For the sums over the Fermi surface, the phonons and their coupling were interpolated onto a much denser mesh.", "Our own script gets the gap at 0 K, which is Δ and not 2Δ, from the isotropic transition by Mitrović's fit, the coherence length from that gap, and the penetration depth from λ and the plasma energy, as means over directions for a crystal without defects."], "caution": "Some of these results are doubtful; see the notes after them.", "structure": {"cell": {"a": 3.308, "b": 19.487, "c": 3.128}, "sites": [["Nb", "4c", 0, 0.0689, 0.25], ["Nb", "4c", 0, 0.7975, 0.25], ["B", "4c", 0, 0.3844, 0.25], ["B", "4c", 0, 0.477, 0.25], ["B", "4c", 0, 0.6652, 0.25]], "relaxed_in": "r²SCAN", "starting_structure": "a calculated one from the Materials Project"}, "values": {"electron_phonon_coupling_lambda": 0.41, "lambda_by_the_element_that_moves": {"Nb": 0.28, "B": 0.13}, "three_lowest_branches_share_of_lambda_percent": 21, "most_strongly_coupled_share_of_the_zone_that_gives_half_of_lambda_percent": 46, "superconducting_temperature_K": 0.8, "superconducting_temperature_at_other_mu_star_K": {"0.10": 1.8, "0.16": 0.28}, "superconducting_temperature_anisotropic_K": 0.95, "superconducting_temperature_by_mcmillans_formula_K": 0.93, "superconducting_temperature_by_allen_and_dynes_formula_K": 0.94, "superconducting_gap_meV": 0.12, "london_penetration_depth_nm": 41, "coherence_length_nm": 830, "sommerfeld_coefficient_with_phonon_enhancement_mJ_per_K2_per_mol_of_formula_units": 4.5, "states_of_both_spins_at_fermi_level_per_eV_per_atom": 0.27, "plasma_energy_eV": 5.7, "root_mean_square_fermi_speed_1e6_m_per_s": 0.68, "coupling_weighted_logarithmic_mean_phonon_energy_meV": 36, "coupling_weighted_root_mean_square_phonon_energy_meV": 46, "lambda_times_mean_square_phonon_energy_meV2": 880, "phonon_energy_below_which_half_of_lambda_lies_meV": 29, "highest_phonon_energy_meV": 98}, "ground_state": {"method": "r²SCAN", "program": "dft", "energy_above_hull_meV_per_atom": 0, "magnetic_order": "none"}, "notes_on_the_results": {"notes": ["The anisotropic transition temperature is from equations that let the gap vary over the Fermi surface, and follow the density of states away from the Fermi level. At a quarter of that temperature, the middle 90% of the states at the Fermi level have gaps of 0.100 to 0.177 meV, a spread of 56% of their mean. With a transition under 1 K, that spread is unsure, and isn't among the values.", "With an eighth of the points on the mesh for the Fermi surface, λ comes out 5% lower, and the transition 0.3 K lower. That is usually mostly the coarser mesh's own error, and no error bar. The full mesh's density of states is within 3% of the converged one. The phonons' own mesh wasn't refined. At q = (0, 1, 0), q = (0, 1, 0.5), q = (0.5, 0.5, 0) and q = (0.5, 0.5, 0.5) in the reciprocal axes of the cell that is given, where a distortion would double the primitive cell, the phonons are merely interpolated, so an instability there could be missed."]}, "run_times": {"this_property": ["r²SCAN single point, 2 runs (10 atoms): 8 s (96 k-points) and 35 s (864 k-points) on 4 vCPUs (AMD EPYC).", "r²SCAN relaxation (10 atoms, 384 k-points, 3 steps): 8 s on 4 vCPUs (Intel Xeon 6975P-C).", "r²SCAN DFPT electron–phonon coupling with its ground state, Boltzmann resistivity and Eliashberg equations (10 atoms, 540 k-points, 20-point q-mesh, 10,240-point fine k- and q-mesh): 2.7 h on 60 vCPUs (Intel Xeon).", "Together these used 164 vCPU-hours."]}}